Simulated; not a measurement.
{"formula": "Fr2WI6", "space_group": "Fm-3m", "property": "band gap", "method": {"name": "HSE06, without phonons or spin–orbit coupling", "program": "dft", "known_error": "In our one test on a magnet of a 4d or 5d metal HSE06's gap was about 2 eV wider than the measured one, and in 44 magnetic insulators of 3d metals it missed by 0.7 eV on average."}, "notes": ["Whether the gap is direct is judged in the zone of the magnetic cell, which is twice as large as the crystal's primitive cell and folds its bands.", "Spin–orbit coupling, which is left out, may narrow this gap.", "In our tests on 207 iodides, it took 0.2 eV off the gap in the median, and up to 0.5.", "An atomic sphere holds only a third to three quarters of a 4d or 5d ion's spin.", "The remaining notes are on the crystal's structure and ground state.", "Nearly all the compounds of Fr from which the hull is built are copies of like elements' compounds, so a missing competing phase is likelier than usual.", "The magnetic orders were compared without spin–orbit coupling, which is strong on W, and can change which is lowest.", "r²SCAN+U+rVV10 can choose the wrong magnetic order, or give one to a crystal that really has none."], "caution": "The crystal's structure or ground state is in some doubt; see the notes after the results.", "structure": {"cell": {"a": 11.55}, "sites": [["Fr", "8c", 0.25, 0.25, 0.25], ["W", "4a", 0, 0, 0], ["I", "24e", 0.241, 0, 0]], "relaxed_in": "r²SCAN+U+rVV10 (U = 3 eV on W)", "starting_structure": "a guess, made by putting other elements into another crystal's structure, with its cell estimated from like compounds, by learned potentials and a fit to DFT's volumes"}, "values": {"band_gap_eV": 1.08, "gap_type": "indirect", "least_direct_gap_eV": 1.13, "band_gap_with_spin_orbit_eV": null, "sizes_of_the_largest_moments_within_atomic_spheres_μB": {"W": 1.49}}, "ground_state": {"method": "r²SCAN+U+rVV10", "program": "dft", "energy_above_hull_meV_per_atom": 5, "band_gap_eV": 1.02, "band_gap_with_spin_orbit_eV": 0.81, "magnetic_order": "antiferromagnetic"}, "notes_on_the_results": {"notes": ["HSE06 with spin–orbit coupling isn't set up here for magnets. The change that the coupling makes in r²SCAN+U+rVV10 would leave a gap of 0.87 eV, but what it does to this partly filled shell there needn't hold in HSE06.", "The remaining notes are on the crystal's structure and ground state.", "The spins lie 8.2 Å or more apart and hardly couple, so they would be paramagnetic at all but the lowest temperatures.", "The ground state's band edges weren't searched for again with spin–orbit coupling, so its gap with that may be too wide.", "The gap in r²SCAN+U+rVV10 may be too narrow, but a U on Mo or W can also open a gap in a crystal that is really a metal."]}, "run_times": {"this_property": ["HSE06 single point with band energies, 2 runs (18 atoms, 4 k-points, bands at 1 k-point, spin-polarised): 19 to 32 s each on 32 vCPUs.", "PBEsol+U single point, 3 runs (18 atoms, 3 k-points, spin-polarised): 23 s to 1.9 min each on 4 vCPUs (Intel Xeon), summing to 3.0 min.", "PBEsol+U search for the lowest filling of the orbitals (18 atoms, 3 k-points, spin-polarised, light settings): 5.4 min on 4 vCPUs (Intel Xeon).", "Together these used 61 vCPU-minutes."]}}